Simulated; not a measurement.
{"formula": "V2Cr3Ge", "space_group": "P6_3/mmc", "property": "orbital make-up of the electronic states", "method": {"name": "r²SCAN, with Löwdin's projections of the states", "program": "our DFT code", "known_error": "In our tests on 61 crystals, our DFT code and VASP agreed within 0.05 eV on a centre and 1 point on a share nine times in ten, but another choice of orbitals often changes a share by 10 to 60% of itself, and typically moves a centre by 0.1 eV, or by 0.3 for an early metal's d and 0.7 for a metal's p."}, "notes": ["Our DFT code projects the states on free atoms' orbitals, made orthogonal by Löwdin's method, and our own script averages over energy, so counts and shares are approximate.", "A shell's centre is the mean energy of the middle 80% of its filled states, over all its element's atoms, and its marks are the means around their 10% and 90% points. Its count includes its share of the bonds, so a formally empty shell has one too.", "Energies are from the Fermi level, and states are counted down to −17 eV. A shell may have gaps between its marks, so its centre is a mean and needn't be a level. Weight in a distant band can pull a mark far out, and the centre too.", "Densities of states are of both spins, and are converged to about 5%, except beside narrow peaks and in dips. Those at the Fermi level are averaged over about 0.1 eV, so beside a steep edge they take in its tail.", "The rest of the states lies in shells that aren't named, such as most elements' outer s, or in no orbital, as between the atoms. Most metals' empty p shells aren't projected on, so their neighbours' counts and shares take in part of that weight.", "The remaining notes are on the crystal's structure and ground state.", "r²SCAN puts the magnetic metals Cr, Fe and Co too low in energy beside many of their compounds, so one that has been made can seem unstable, most of all where that element is among its competing phases."], "structure": {"cell": {"a": 4.699, "c": 7.94}, "sites": [["V", "4f", "1/3", "2/3", 0.0658], ["Cr", "6h", 0.8247, 0.6494, 0.25], ["Ge", "2a", 0, 0, 0]], "relaxed_in": "r²SCAN", "starting_structure": "a guess, made by putting other elements into a known structure and scaling its cell"}, "values": {"filled_shells": {"V 3d": {"electrons_per_atom": 3.9, "centre_eV": -1.66, "lower_mark_eV": -3.7, "upper_mark_eV": -0.5}, "Cr 3d": {"electrons_per_atom": 5.2, "centre_eV": -2.18, "lower_mark_eV": -4.2, "upper_mark_eV": -0.7}, "Ge 4s": {"electrons_per_atom": 1.3, "centre_eV": -10.07, "lower_mark_eV": -10.8, "upper_mark_eV": -5.5}, "Ge 4p": {"electrons_per_atom": 3.1, "centre_eV": -4.2, "lower_mark_eV": -5.9, "upper_mark_eV": -1.6}}, "states_at_the_fermi_level_per_eV_per_atom": 0.37, "mean_states_per_eV_per_atom_in_ranges_from_the_fermi_level": {"−1.5 to 0 eV": 1.06, "−0.3 to 0 eV": 0.53, "0 to 0.3 eV": 0.48, "0 to 1.5 eV": 1.23}, "shares_at_the_fermi_level_percent": {"V 3d": 47, "Cr 3d": 39, "Ge 4p": 6, "Ge 4s": 1, "the rest": 7}, "states_at_the_fermi_level_per_eV_per_atom_of_its_element": {"V 3d": 0.53, "Cr 3d": 0.3, "Ge 4s": 0.013, "Ge 4p": 0.13}}, "ground_state": {"method": "r²SCAN", "program": "our DFT code", "energy_above_hull_meV_per_atom": 219, "magnetic_order": "none"}, "notes_on_the_results": {"notes": ["Within 1.5 eV of the Fermi level the density of states, per eV and atom and averaged over about 0.1 eV, is highest (1.77) at +1.25 eV. Within 1.5 eV of the Fermi level it is lowest (0.36) at −0.05 eV."]}, "run_times": {"this_property": ["Our DFT code, r²SCAN single point with density of states (12 atoms, 405 k-points, 2,304-point k-mesh for the density of states): 14 s on 16 vCPUs (AMD EPYC)."]}}